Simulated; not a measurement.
{"formula": "Rb2Mg(CO3)2", "space_group": "R-3m", "property": "band gap", "method": {"name": "HSE06, without phonons or spin–orbit coupling, but for the values that name the coupling", "program": "dft"}, "structure": {"cell": {"a": 5.227, "c": 18.294}, "sites": [["Rb", "6c", 0, 0, 0.2095], ["Mg", "3a", 0, 0, 0], ["C", "6c", 0, 0, 0.3982], ["O", "18h", 0.1425, 0.8575, 0.6003]], "relaxed_in": "r²SCAN", "starting_structure": "a calculated one, made by putting other elements into a structure from the Materials Project or the Crystallography Open Database and relaxing it with the learned potential PET-OMat"}, "values": {"band_gap_eV": 6.31, "gap_type": "direct", "valence_top_at": "Γ", "conduction_bottom_at": "Γ", "least_direct_gap_eV": 6.31, "band_gap_with_spin_orbit_eV": 6.31}, "ground_state": {"method": "r²SCAN", "program": "dft", "energy_above_hull_meV_per_atom": 11, "band_gap_eV": 5.03, "magnetic_order": "none"}, "notes_on_the_results": {"notes": ["Spin–orbit coupling doesn't change the gap in r²SCAN on this structure, and so is taken not to change HSE06's."], "on_the_method": {"known_error": "In our tests on 19 crystals other than halides to which it gave over 6 eV, HSE06 missed the measured gap, mostly an edge of absorption, by 0.65 eV on average, and was usually too narrow."}}, "run_times": {"this_property": ["HSE06 single point with band energies (11 atoms, 36 k-points, bands at 2 k-points): 13 s on 16 vCPUs (Intel Xeon).", "r²SCAN+SOC single point with band energies (11 atoms, 108 k-points, with a search for the band edges over many further k-points): 6 s on 16 vCPUs (Intel Xeon).", "Together these used 5.1 vCPU-minutes.", "Of these, the runs added for a study of the band edges with spin–orbit coupling (methods run: r²SCAN+SOC) used 96 vCPU-seconds.", "A calculation may also rest on runs that weren't added for it."]}}